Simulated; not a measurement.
{"formula": "Cs2NbI4Br2", "space_group": "I4/mmm", "property": "Bader charges", "method": {"name": "r²SCAN+rVV10, with Bader's analysis of the density", "program": "our DFT code", "known_error": "In our tests on over 100 crystals, our DFT code's and VASP's mean charges of an element differed by 0.01 e in the median, and by about 0.3 e at most, in perchlorates, where our DFT code's match a calculation with all the electrons."}, "notes": ["A Bader charge is not an oxidation state: in a salt it's usually smaller, and in an alloy it also counts how the atoms share the space.", "Our own script averages the atoms' charges, and gives any maximum of the density on a bond between two like atoms of a non-metal or metalloid to those atoms.", "The values leave out spin–orbit coupling.", "The remaining notes are on the crystal's structure and ground state.", "Without a U, the gap in r²SCAN+rVV10 of a compound with moments on an open d shell can be several times too narrow.", "r²SCAN+rVV10 can choose the wrong magnetic order, or give one to a crystal that really has none."], "values": {"mean_charges_e": {"Cs": 0.83, "Nb": 1.79, "I": -0.58, "Br": -0.58}, "mean_basin_volumes_Å3": {"Cs": 38.6, "Nb": 14.6, "I": 47.6, "Br": 38.1}}, "structure": {"cell": {"a": 8.252, "c": 10.537}, "sites": [["Cs", "4d", 0, 0.5, 0.25], ["Nb", "2a", 0, 0, 0], ["I", "8h", 0.2436, 0.2436, 0], ["Br", "4e", 0, 0, 0.24]], "relaxed_in": "r²SCAN+rVV10", "starting_structure": "a calculated one, made by putting other elements into a structure from the Materials Project or the Crystallography Open Database and relaxing it with the learned potential PET-OMat"}, "ground_state": {"method": "r²SCAN+rVV10", "program": "our DFT code", "energy_above_hull_meV_per_atom": 0, "magnetic_order": "antiferromagnetic"}, "run_times": {"this_property": ["Our DFT code, r²SCAN+rVV10 single point with Bader charges (18 atoms, 64 k-points, spin-polarised): 52 s on 16 vCPUs (Intel Xeon)."]}}